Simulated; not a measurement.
{"formula": "NaAlGe", "space_group": "P4/nmm", "property": "relaxed structure and ground state", "method": {"name": "PBE+D3", "program": "dft", "in_general": "The crystal is relaxed with density functional theory in a plane-wave PAW code, using PBE+D3, with spin. That is PBE, a GGA functional, with the D3(BJ) correction for dispersion forces. DFT starts from a learned potential's guess (PET-MAD or PET-OMat) where that lies near the starting structure, and from the starting structure too where the guess goes far. A few collinear magnetic orders are tried wherever a moment survives, and the relaxation keeps the starting symmetry unless such an order lowers it. All this is at 0 K, for perfectly ordered crystals, without zero-point energy, spin–orbit coupling or a Hubbard U."}, "values": {"volume_Å3_per_atom": 20.56, "density_g_per_cm3": 3.3, "formation_energy_eV_per_atom": -0.208, "band_gap_eV": 0.0, "magnetic_order": "none"}, "structure": {"origin_choice": 2, "cell": {"a": 4.118, "c": 7.275}, "sites": [["Na", "2c", 0.25, 0.25, 0.3624], ["Al", "2a", 0.75, 0.25, 0], ["Ge", "2c", 0.25, 0.25, 0.7806]], "relaxed_in": "PBE+D3", "starting_structure": "a measured one from the Crystallography Open Database", "before_relaxation": {"space_group": "P4/nmm", "origin_choice": 2, "cell": {"a": 4.164, "c": 7.427}, "sites": [["Na", "2c", 0.25, 0.25, 0.382], ["Al", "2a", 0.75, 0.25, 0], ["Ge", "2c", 0.25, 0.25, 0.783]]}}, "measured": ["Measured at an unlisted temperature: a = 4.164 Å and c = 7.427 Å (Zeitschrift für Naturforschung B 34, 352, 1979; COD 7221266). The relaxed volume is 4.2% smaller. In the measured cell, the relaxed fractional coordinates put every atom within 0.15 Å of its measured place. One Na atom's 4 nearest Al in the measured crystal lie at a mean of 3.52 Å, and in the relaxed one the same atoms lie at a mean of 3.35 Å. One Na atom's 4 nearest Na in the measured crystal lie at a mean of 3.43 Å, and in the relaxed one the same atoms lie at a mean of 3.53 Å. Either the calculation or the measurement may be at fault, since published coordinates are often much less sure than the cell."], "notes_on_the_results": {"notes": ["Relaxed NaAlGe: space group P4/nmm, 6 atoms in the primitive cell, 20.56 Å³ per atom, 3.30 g/cm³", "Neighbours: Na has 5 Ge (1 at 3.04 and 4 at 3.09 Å), 4 Al at 3.34 Å and 4 Na at 3.53 Å. Al has 4 Ge at 2.61 Å, 4 Al at 2.91 Å and 4 Na at 3.34 Å. Ge has 4 Al at 2.61 Å and 5 Na (1 at 3.04 and 4 at 3.09 Å).", "DFT ends in this structure both from the starting structure and from a learned potential's guess.", "Formation energy: −0.208 eV per atom, from bcc Na (space group Im-3m), fcc Al (space group Fm-3m) and Ge (space group Fd-3m).", "Magnetism: no moments survive from a start with parallel spins.", "Band gap (PBE+D3): none, as the valence and conduction bands overlap, by at least 0.26 eV. The density of states at the Fermi level, averaged over about 0.1 eV, is 0.16 per eV per atom."]}, "run_times": {"this_calculation": ["PBE+D3 single point, 5 runs (6 atoms): from 6 s (720 k-points) to 8 s (294 k-points, spin-polarised, light settings) on 4 vCPUs (AMD EPYC), summing to 34 s.", "PBE+D3 relaxation, 2 runs (6 atoms): 4 s (128 k-points, 5 steps) and 5 s (294 k-points, 6 steps) on 4 vCPUs (AMD EPYC).", "PBE+D3 single point with band energies, 3 runs (6 atoms, 384 k-points): from 5 s (bands at 20 k-points) to 10 s (bands at 186 k-points) on 4 vCPUs (AMD EPYC), summing to 20 s.", "PBE+D3 single point with band energies (6 atoms, 384 k-points, bands at 539 k-points): 4 s on 16 vCPUs (AMD EPYC).", "s-dftd3, D3 dispersion energies at several volumes (6 atoms): 1 s on 4 vCPUs (Intel Xeon).", "Together these used 5.3 vCPU-minutes."]}}